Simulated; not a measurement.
{"formula": "C7H8O9PbS", "space_group": "P-1", "property": "band gap under pressure", "method": {"name": "r²SCAN+rVV10, from cells of slightly less and more volume with the shape and atoms relaxed, at 0 K", "program": "dft", "known_error": "In our tests of r²SCAN on nine mostly stiff crystals without moments, the gap's dE/d ln V was on average 1.0 eV from the measured one and its dE/dP 7 meV per GPa, though a soft crystal's error per GPa can be many times that."}, "notes": ["The slopes leave out spin–orbit coupling, which can change them.", "The remaining notes are on the crystal's structure and ground state.", "The gap in r²SCAN+rVV10 is typically 20 to 30% too narrow, by our tests."], "values": {"gap_slope_with_pressure_meV_per_GPa": null, "gap_slope_with_log_volume_eV": null, "least_direct_gap_slope_with_log_volume_eV": null, "hydrostatic_bulk_modulus_GPa": null}, "structure": {"cell": {"a": 7.459, "b": 7.522, "c": 9.477, "alpha": 78.98, "beta": 78.69, "gamma": 93.51}, "sites": [["Pb", "2i", 0.216, 0.015, 0.1383], ["H", "2i", 0.0635, 0.8609, 0.4892], ["H", "2i", 0.1311, 0.4153, 0.851], ["H", "2i", 0.1415, 0.6825, 0.9676], ["H", "2i", 0.2156, 0.5389, 0.0737], ["H", "2i", 0.3225, 0.5601, 0.3077], ["H", "2i", 0.4414, 0.2771, 0.2386], ["H", "2i", 0.4274, 0.1436, 0.4963], ["H", "2i", 0.5465, 0.3002, 0.0744], ["C", "2i", 0.0129, 0.7275, 0.7302], ["C", "2i", 0.1264, 0.6072, 0.6544], ["C", "2i", 0.1744, 0.4477, 0.7322], ["C", "2i", 0.1823, 0.6465, 0.4989], ["C", "2i", 0.272, 0.3275, 0.6611], ["C", "2i", 0.2797, 0.5277, 0.4265], ["C", "2i", 0.3242, 0.3678, 0.5061], ["O", "2i", 0.0353, 0.3046, 0.1306], ["O", "2i", 0.0404, 0.1362, 0.3479], ["O", "2i", 0.1391, 0.0533, 0.8721], ["O", "2i", 0.1411, 0.7988, 0.4181], ["O", "2i", 0.2345, 0.6679, 0.0284], ["O", "2i", 0.3719, 0.0049, 0.664], ["O", "2i", 0.4224, 0.2859, 0.1385], ["O", "2i", 0.4192, 0.2594, 0.4295], ["O", "2i", 0.4546, 0.1581, 0.851], ["S", "2i", 0.3148, 0.1226, 0.7673]], "relaxed_in": "r²SCAN+rVV10", "starting_structure": "a measured one from the Crystallography Open Database"}, "ground_state": {"method": "r²SCAN+rVV10", "program": "dft", "energy_above_hull_meV_per_atom": 122, "band_gap_eV": 3.46, "band_gap_with_spin_orbit_eV": 3.45, "magnetic_order": "none"}, "notes_on_the_results": {"notes": ["Under pressure the cell's shape doesn't follow smoothly, so the numbers that follow may be far off, and don't count as results. With 2% less and more volume (steps of 0.02 in ln V), and the shape and atoms relaxed, the pressure changes by +0.50 and −0.36 GPa, which is a bulk modulus of 21.4 GPa. Each 1% of volume changes a by 0.14%, b by 0.78% and c by 0.14%, and the angles too. The r²SCAN+rVV10 gap changes by −54 meV when squeezed and by +65 meV when stretched. Those make no single slope. The squeezed side alone gives a dE/d ln V of 2.72 eV and the stretched side 3.23, and neither counts as a result. The least direct gap changes by −43 meV when squeezed and by +42 meV when stretched, so its dE/d ln V is 2.10 eV and its dE/dP is −98.3 meV per GPa.", "The remaining notes are on the crystal's structure and ground state.", "Its volume ends 5% smaller than in the measured structure from which it began. The calculation leaves out thermal and zero-point expansion."]}, "run_times": {"this_property": ["r²SCAN+rVV10 relaxation in a fixed cell, 11 runs (52 atoms, 80 k-points): from 29 s (1 step) to 2.4 min (11 steps) on 16 vCPUs (AMD EPYC), summing to 16 min.", "r²SCAN+rVV10 single point with band energies, 3 runs (52 atoms, 18 k-points): from 16 s (bands at 55 k-points) to 18 s (bands at 42 k-points) on 16 vCPUs (AMD EPYC), summing to 52 s.", "Together these used 4.5 vCPU-hours."]}}